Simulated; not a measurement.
{"formula": "SrZn(CN2)2", "space_group": "Cmcm", "property": "Seebeck coefficient against doping and temperature", "of": {"carriers": "holes"}, "method": {"name": "Boltzmann equation at a constant relaxation time, on HSE06's bands with spin–orbit coupling, as our own script fitted them to its levels and r²SCAN's", "program": "The DFT code and BoltzTraP2 26.3.1", "known_error": "In our only tests with gaps over 1 eV in r²SCAN, on three oxides and TiCoSb, whose gaps reach 2.2 eV, it fell short of all 14 measured coefficients, typically by a third. Our checks add no k-points between the lines that a note describes, so a value can occasionally be off by several times what they show, above all where many bands cross near an edge, as in a supercell."}, "notes": ["Each mass is that of one parabolic band with as many holes and the same conductivity or Seebeck coefficient.", "The values without an axis are for grains of all orientations side by side.", "While one sign of carrier conducts, the coefficient depends on how the relaxation time changes with energy, and not on its length. The second set of values has scattering in proportion to the density of states, which in doped crystals missed measurements by more, nearly always falling short, and sometimes had the wrong sign.", "Doping only moves the Fermi level in the static crystal's bands, which is crude at 10²¹ per cm³. Phonon drag and polarons are left out, and whether the crystal can be so doped or so heated isn't calculated.", "The remaining notes are on the crystal's structure and ground state.", "The gap in r²SCAN is typically 20 to 30% too narrow, by our tests."], "caution": "Some of these results are doubtful; see the notes after them.", "values": {"net_doping_per_cm3": [1e+18, 1e+19, 1e+20, 1e+21], "seebeck_coefficient_microvolt_per_K": {"300 K": [595, 398, 207, 66], "600 K": [686, 488, 293, 122], "900 K": [741, 543, 346, 164]}, "seebeck_coefficient_with_scattering_by_density_of_states_microvolt_per_K": {"300 K": [550, 352, 165, 31], "600 K": [633, 435, 240, 74], "900 K": [682, 484, 288, 107]}, "seebeck_coefficient_by_axis_microvolt_per_K": {"a": {"300 K": [613, 416, 227, 106], "600 K": [740, 542, 347, 175], "900 K": [803, 605, 408, 217]}, "b": {"300 K": [595, 398, 207, 65], "600 K": [688, 490, 294, 127], "900 K": [747, 549, 352, 172]}, "c": {"300 K": [593, 395, 204, 60], "600 K": [677, 479, 283, 107], "900 K": [724, 525, 328, 141]}}, "conductivity_over_relaxation_time_1e18_per_ohm_m_s": {"300 K": [0.017, 0.17, 1.7, 15], "600 K": [0.016, 0.16, 1.6, 14], "900 K": [0.015, 0.15, 1.4, 13]}, "conductivity_over_relaxation_time_by_axis_1e18_per_ohm_m_s": {"a": {"300 K": [0.0037, 0.037, 0.38, 4.9], "600 K": [0.0045, 0.045, 0.46, 5.7], "900 K": [0.0054, 0.054, 0.55, 6.2]}, "b": {"300 K": [0.017, 0.17, 1.7, 15], "600 K": [0.016, 0.16, 1.6, 14], "900 K": [0.014, 0.14, 1.4, 13]}, "c": {"300 K": [0.032, 0.32, 3.1, 26], "600 K": [0.028, 0.28, 2.8, 23], "900 K": [0.024, 0.24, 2.3, 20]}}, "fermi_level_below_the_valence_band_top_eV": {"300 K": [-0.11, -0.05, 0.02, 0.15], "600 K": [-0.28, -0.17, -0.04, 0.13], "900 K": [-0.48, -0.3, -0.12, 0.1]}, "conductivity_mass_in_electron_masses": {"300 K": [1.6, 1.6, 1.6, 1.9], "600 K": [1.8, 1.8, 1.8, 2.0], "900 K": [1.9, 1.9, 1.9, 2.1]}, "seebeck_mass_in_electron_masses": {"300 K": [2.2, 2.2, 2.2, 2.3], "600 K": [2.2, 2.2, 2.2, 2.3], "900 K": [2.3, 2.3, 2.3, 2.3]}, "highest_power_factor_over_relaxation_time_1e10_W_per_m_K2_s": {"300 K": 8.2, "600 K": 22, "900 K": 36}, "doping_at_that_power_factor_per_cm3": {"300 K": 3e+20, "600 K": 8e+20, "900 K": 1e+21}, "seebeck_coefficient_at_that_power_factor_microvolt_per_K": {"300 K": 139, "600 K": 139, "900 K": 164}, "gap_of_these_bands_eV": 4.35}, "structure": {"cell": {"a": 3.601, "b": 19.968, "c": 6.367}, "sites": [["Sr", "4c", 0, 0.3783, 0.25], ["Zn", "4c", 0, 0.1199, 0.25], ["C", "4a", 0, 0, 0], ["C", "4c", 0, 0.7289, 0.25], ["N", "4c", 0, 0.6659, 0.25], ["N", "4c", 0, 0.7889, 0.25], ["N", "8f", 0, 0.0613, 0.506]], "relaxed_in": "r²SCAN", "starting_structure": "a calculated one from the Open Quantum Materials Database"}, "ground_state": {"method": "r²SCAN", "program": "dft", "energy_above_hull_meV_per_atom": 0, "magnetic_order": "none"}, "notes_on_the_results": {"notes": ["The bands are r²SCAN's, corrected by a fit to HSE06's own levels at 42 k-points. Near the edges the fit misses a point that is left out of it by about 1 meV, on average.", "The bands have a gap of 4.35 eV, against a gap of 3.45 eV in r²SCAN with spin–orbit coupling.", "Within 0.3 eV of their top, the valence bands have maxima at Γ (one valley) and at Γ (one valley, 0.16 eV lower).", "The sums count the calculated bands' states within 1.2 eV of the band edges, with BoltzTraP2's limit on the Fermi function's argument (fd._FD_XMAX) set to 60. For the second set, our script finds the mean squared velocity at each energy in bins of 0.005 meV, on up to eight randomly shifted k-meshes.", "BoltzTraP2 interpolated the bands from 249 k-points that symmetry leaves distinct, and misses further points near the edges by about 1 meV. The crystal's lattice planes lie up to 10.0 Å apart, so each k-point near a band edge was put on a line of 16 across the zone, at right angles to those planes. As a check, the sums were repeated with lines of half as many, and with a Fourier series that is smoother from one line to the next, each time with other random shifts. That changes the given tables of Seebeck coefficients and conductivities by 2% or less, with a coefficient's size taken as at least 86 μV/K and at most 500.", "The highest power factor is sought among the dopings of 10¹⁷ to 10²¹ per cm³ that give the coefficient the carriers' own sign, and leave the Fermi level within 0.5 eV of the gap. At 900 K it is still rising at one of those limits."]}, "run_times": {"this_property": ["r²SCAN+SOC single point with band energies, 3 runs (16 atoms, 40 k-points): from 10 s (bands at 12 k-points) to 28 s (bands at 83 k-points) on 16 vCPUs (AMD EPYC), summing to 53 s.", "Gaussian-process model of a hybrid's correction to the bands, 3 runs: 1 s each on 4 vCPUs (AMD EPYC), summing to 3 s.", "HSE06+SOC single point with band energies, 2 runs (16 atoms, 36 k-points, light settings): 86 s (bands at 12 k-points) and 89 s (bands at 18 k-points) on 16 vCPUs (AMD EPYC).", "r²SCAN+SOC single point with band energies, 2 runs (16 atoms, 40 k-points, bands at 81 k-points): 70 to 95 s each on 16 vCPUs (Intel Xeon).", "BoltzTraP2, band interpolation and Boltzmann transport, 3 runs (16 atoms, 9 bands): from 15 s (133 irreducible k-points) to 20 s (249 irreducible k-points) on 4 vCPUs (AMD EPYC), summing to 53 s.", "BoltzTraP2, band interpolation and search for valleys (16 atoms, 9 bands, 93 irreducible k-points): 3 s on 4 vCPUs (AMD EPYC).", "Together these used 1.8 vCPU-hours."]}}